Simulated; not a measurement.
{"formula": "MgWO4", "space_group": "P2/c", "property": "the band gap as a Kohn–Sham gap plus an explicit derivative discontinuity", "method": {"name": "the GLLB-SC potential, starting from the crystal as relaxed in r²SCAN", "program": "GPAW 26.7.0", "run_in": "GLLB-SC", "in_general": "Kuisma and colleagues' potential (2010) models exact exchange, and jumps when an electron is added. It runs self-consistently on the ground state's structure, in any antiferromagnetic order, without spin–orbit coupling. Against measured gaps (Tran and Blaha's list, 2017), at measured cells, ours err by 0.35 eV without bias for 29 common s–p semiconductors. They average 0.8 eV too high for 19 wide-gap insulators, and 0.9 too low for four copper(I) compounds. GPAW gives the levels and the discontinuity, and our own scripts find the band edges. Any check in JDFTx uses pseudopotentials from an atomic solver of our own, since it can't read GPAW's files."}, "values": {"band_gap_in_GLLB-SC_in_eV": 5.6, "excess_of_the_least_direct_gap_over_the_band_gap_in_GLLB-SC_in_eV": 0.09}, "structure": {"cell": {"a": 4.685, "b": 5.687, "c": 4.923, "beta": 90.5}, "sites": [["Mg", "2e", 0, 0.1712, 0.25], ["W", "2f", 0.5, 0.6827, 0.25], ["O", "4g", 0.243, 0.1229, 0.5995], ["O", "4g", 0.284, 0.3925, 0.0634]], "relaxed_in": "r²SCAN", "starting_structure": "a measured one from the Crystallography Open Database"}, "notes_on_the_results": {"notes": ["Band gap in GLLB-SC, by GPAW, on the structure that r²SCAN gave: 5.60 eV, indirect, from a point near k = (0.26, 0, −0.27) to the zone-boundary point k = (0, 0.5, 0). The least direct gap is 5.69 eV, at the zone-boundary point k = (0, 0.5, 0). Here k is in the reciprocal axes of the conventional cell.", "The Kohn–Sham levels lie 4.39 eV apart, and the derivative discontinuity raises the empty ones by 1.21 eV.", "Band gap in r²SCAN itself, by our DFT code in the ground state: 3.80 eV, indirect, from the zone-boundary point k = (0.5, 0, 0) to the zone-boundary point k = (0, 0.5, 0)."]}, "run_times": {"this_calculation": ["GPAW, GLLB-SC ground state and band-edge search (12 atoms, 72 k-points): 2.3 min on 16 vCPUs (Intel Xeon)."]}}